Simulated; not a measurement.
{"formula": "Ti2Ni2Ir2GaAl", "space_group": "P-4m2", "property": "Mössbauer parameters", "of": {"nucleus": "193Ir"}, "method": {"name": "r²SCAN", "program": "dft", "known_error": "These runs use's own PAW data, which differ from the ground state's."}, "notes": ["Spin–orbit coupling is left out, which can move the gradients at and beside Ir. In our tests it moved some heavy elements' by next to nothing, and Bi's in Bi₂Se₃ by over half."], "caution": "The crystal's structure or ground state is in some doubt; see the notes after the results.", "structure": {"cell": {"a": 3.921, "c": 7.002}, "sites": [["Ti", "1a", 0, 0, 0], ["Ti", "1c", 0.5, 0.5, 0.5], ["Ni", "2g", 0, 0.5, 0.2487], ["Ir", "2g", 0, 0.5, 0.7465], ["Ga", "1b", 0.5, 0.5, 0], ["Al", "1d", 0, 0, 0.5]], "relaxed_in": "r²SCAN", "starting_structure": "a calculated one from the Open Quantum Materials Database"}, "values": {"sites": {"Ir": {"isomer_shift_mm_per_s": 0.86, "quadrupole_splitting_mm_per_s": -1.41, "Vzz_1e21_V_per_m2": -9.02, "asymmetry": 0.27, "Vzz_axis": "along c"}}}, "ground_state": {"method": "r²SCAN", "program": "dft", "energy_above_hull_meV_per_atom": 39, "magnetic_order": "none"}, "notes_on_the_results": {"notes": ["The parameters are for atoms at rest. Velocities are for the γ ray of 73 keV. The splitting has the sign of eQVzz, for the ground level's tabulated quadrupole moment Q of +751 mb (Stone, IAEA, INDC(NDS)-0833, 2021).", "By Löwdin's projections in the DFT code, Ir's d orbitals hold 8.08 electrons, and dxy + dx²−y² − (dxz + dyz)/2 − dz² is −0.01, with z along the axis of Vzz. These counts move charge from anions to cations, so they compare only between sites with like neighbours, and to about 0.03 electron. A positive imbalance makes Vzz more positive, but uneven p orbitals, which aren't counted, often outweigh it.", "The isomer shift is against Ir metal, from the density at the nucleus by a straight line that is fitted to the measured shifts of 7 sites. So few sites make the known error itself unsure, and five of them are complex ions, which we calculated in salts of our own choice.", "The remaining notes are on the crystal's structure and ground state.", "The crystal's relaxation moved far from the starting structure."]}, "run_times": {"this_property": ["r²SCAN single point with electric field gradients (8 atoms, 3,600 k-points): 2.0 min on 4 vCPUs (Intel Xeon).", "r²SCAN single point with electric field gradients on a coarser k-mesh as a check (8 atoms, 1,728 k-points): 91 s on 4 vCPUs (Intel Xeon).", "r²SCAN single point (8 atoms, 810 k-points): 32 s on 4 vCPUs (AMD EPYC).", "Together these used 16 vCPU-minutes."]}}